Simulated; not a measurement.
{"formula": "ZnFeGaO4", "space_group": "Imma", "property": "effective masses", "method": {"name": "r²SCAN+U without spin–orbit coupling or phonons, as the bare bands' conductivity masses, averaged over each edge's carriers at 300 K", "program": "The DFT code and BoltzTraP2 26.3.1", "known_error": "We have no test on magnets, whose masses depend strongly on the functional and the U."}, "notes": ["A carrier's mass is the harmonic mean over directions.", "The distance to the next band is the least at one k-point, among the states within 0.1 eV of the edge.", "The moments are held in their order, which a real crystal may have lost at 300 K. Another order, even of nearly the same energy, can halve or double a heavy mass.", "Values are capped at 50 mₑ. A heavier mass is only rough, and the interpolation's noise can make it far too light.", "These masses can depend strongly on the U, and with the same U two codes differed by a quarter in one of our tests. Real carriers in such a crystal may hop as small polarons, which are left out.", "The remaining notes are on the crystal's structure and ground state.", "In our tests on oxides, the gap in r²SCAN with a U missed measured ones by 0.5 eV on average, and was about as often too wide as too narrow.", "r²SCAN+U can choose the wrong magnetic order, or give one to a crystal that really has none."], "structure": {"cell": {"a": 5.922, "b": 5.934, "c": 8.411}, "sites": [["Zn", "4e", 0, 0.25, 0.6242], ["Fe", "4a", 0, 0, 0], ["Ga", "4c", 0.25, 0.25, 0.25], ["O", "8h", 0, 0.0244, 0.2414], ["O", "8i", 0.2315, 0.25, 0.0135]], "relaxed_in": "r²SCAN+U (U = 2.5 eV on Fe)", "starting_structure": "a calculated one from the Materials Project"}, "values": {"electron_mass_mₑ": 2.4, "electron_masses_by_direction_mₑ": {"along b": 0.98, "along a": 4.9, "along c": "over 50"}, "electron_density_of_states_mass_mₑ": 3.5, "effective_density_of_conduction_states_at_300_K_per_cm3": 1.6e+20, "distance_to_the_next_conduction_band_of_its_spin_eV": 0.32, "hole_mass_mₑ": 2.2, "hole_masses_by_direction_mₑ": {"along b": 0.76, "along a": "over 50", "along c": "over 50"}, "hole_density_of_states_mass_mₑ": 7.1, "effective_density_of_valence_states_at_300_K_per_cm3": 4.8e+20, "distance_to_the_next_valence_band_of_its_spin_eV": 0.12}, "ground_state": {"method": "r²SCAN+U", "program": "dft", "energy_above_hull_meV_per_atom": 7, "magnetic_order": "antiferromagnetic"}, "notes_on_the_results": {"notes": ["Electrons: 0.98 mₑ along b, 4.89 along a and 76 along c, with a harmonic mean of 2.42. Their density-of-states mass, with all bands and valleys, is 3.47 mₑ. At the edge's own wavevector, the next band of its spin lies 0.39 eV higher. Among the states within 0.1 eV of the edge, that vertical distance falls to about 0.32 eV.", "Holes: 0.76 mₑ along b, 56 along a and 100 along c, with a harmonic mean of 2.23. Their density-of-states mass, with all bands and valleys, is 7.13 mₑ. At the edge's own wavevector, the next band of its spin lies 0.27 eV lower. Among the states within 0.1 eV of the edge, that vertical distance falls to about 0.12 eV.", "The magnetic cell is twice as large as the crystal's primitive cell. That folds the bands, so the next band can be the same one, brought from another wavevector."]}, "run_times": {"this_property": ["r²SCAN+U single point with band energies, 5 runs (28 atoms, 150 k-points, spin-polarised): from 21 s (bands at 45 k-points) to 84 s (bands at 320 k-points) on 16 vCPUs (AMD EPYC), summing to 4.8 min.", "BoltzTraP2, band interpolation and Boltzmann transport (28 atoms, 14 bands, 473 irreducible k-points): 8 s on 4 vCPUs (AMD EPYC).", "Together these used 77 vCPU-minutes."]}}